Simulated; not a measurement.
{"formula": "BaSr3S4", "space_group": "P4/mmm", "property": "relaxed structure and formation energy", "method": {"name": "r²SCAN+rVV10", "program": "dft"}, "notes": ["A learned potential took the relaxation's first steps, and DFT finished it. No distortion of lower symmetry was looked for, except any that an order of spins or orbitals brings, so the crystal may be unstable against one.", "The hull is built from a list of measured and predicted phases of these elements, in the same method. Most of those were relaxed by a learned potential and then loosely by DFT, which in a few left the potential's cell as it was.", "A label such as Sr1 counts that element's sites, in the structure's order.", "The formation energy is relative to bcc Ba, fcc Sr (ferromagnetic in r²SCAN+rVV10, unlike the real metal; the moments lower that metal by about 8 meV per Sr atom) and orthorhombic S₈.", "The gap in r²SCAN+rVV10 is typically 20 to 30% too narrow, by our tests."], "values": {"formation_energy_eV_per_atom": -2.456, "energy_above_hull_meV_per_atom": 23, "cohesive_energy_eV_per_atom": 5.0, "band_gap_eV": 2.66, "gap_is_direct": true, "least_direct_gap_eV": 2.66, "density_g_per_cm3": 3.82, "volume_Å3_per_atom": 28.7, "magnetic_order": "none", "dimensions_of_bonding": 3, "is_polar": false, "nearest_neighbours_Å": {"Sr–S": 2.97, "Ba–S": 3.06}, "neighbours": {"Ba": "6 S (4 at 3.06 and 2 at 3.14 Å) [BaS₆ octahedron]", "Sr1": "6 S (2 at 2.97 and 4 at 3.06 Å) [SrS₆ octahedron]", "Sr2": "6 S (1 at 3.00, 4 at 3.06 and 1 at 3.11 Å) [SrS₆ octahedron]", "S1": "4 Ba at 3.06 Å and 2 Sr at 3.11 Å", "S2": "6 Sr (2 at 3.00 and 4 at 3.06 Å)", "S3": "5 Sr (1 at 2.97 and 4 at 3.06 Å) and 1 Ba at 3.14 Å"}, "lowest_mixture_of_other_formulas": [{"formula": "SrS", "space_group": "Fm-3m", "share_of_atoms": 0.75, "formation_energy_eV_per_atom": -2.489, "structure_is_from": "the Materials Project"}, {"formula": "BaS", "space_group": "Fm-3m", "share_of_atoms": 0.25, "formation_energy_eV_per_atom": -2.448, "structure_is_from": "the Materials Project"}], "energy_above_that_mixture_meV_per_atom": 23}, "structure": {"cell": {"a": 4.333, "c": 12.228}, "sites": [["Ba", "1a", 0, 0, 0], ["Sr", "1b", 0, 0, 0.5], ["Sr", "2h", 0.5, 0.5, 0.2544], ["S", "1c", 0.5, 0.5, 0], ["S", "1d", 0.5, 0.5, 0.5], ["S", "2g", 0, 0, 0.2568]], "relaxed_in": "r²SCAN+rVV10", "before_relaxation": {"source": "a calculated one from the Open Quantum Materials Database", "space_group": "P4/mmm", "cell": {"a": 4.364, "c": 12.296}, "sites": [["Ba", "1a", 0, 0, 0], ["Sr", "1b", 0, 0, 0.5], ["Sr", "2h", 0.5, 0.5, 0.2552], ["S", "1c", 0.5, 0.5, 0], ["S", "1d", 0.5, 0.5, 0.5], ["S", "2g", 0, 0, 0.2573]]}}, "notes_on_the_results": {"notes": ["Through its 6 S, Ba shares edges with 4 Ba and 8 Sr, and corners with 4 Ba (Ba–S–Ba 180°) and 2 Sr. Through its 6 S, Sr1 shares edges with 12 Sr, and corners with 2 Ba and 4 Sr (Sr–S–Sr 180°). Through its 6 S, Sr2 shares edges with 4 Ba and 8 Sr, and corners with 6 Sr (Sr–S–Sr 179 to 180°).", "Another structure of this formula, one from Alexandria in space group Cmmm, lies 7 meV per atom below the crystal. That structure has a formation energy of −2.463 eV per atom and 28.7 Å³ per atom, and is listed with 8 atoms in its primitive cell. On its own mesh of k-points, that structure's gap is 2.7 eV in r²SCAN+rVV10.", "No moments survive from a start with parallel spins.", "The band gap is direct, at Γ."], "on_the_method": {"known_error": "On compounds with a large volume per atom in our tests, it missed measured formation enthalpies by 0.06 eV per atom and volumes by 1.7% on average. Its competing phases and elements may have used any of our builds. Put on one zero, their energies agreed within 0.13 meV per atom in nine of ten, but about one magnetic run in fifty ended in another state."}}, "run_times": {"relaxation_and_ground_state": ["The learned potential PET-MAD, first guess at the structure, which DFT may not use (8 atoms): 13 s on 4 vCPUs (AMD EPYC).", "r²SCAN+rVV10 single point, 2 runs (8 atoms): 10 s (36 k-points, spin-polarised) and 10 s (243 k-points) on 4 vCPUs (AMD EPYC).", "r²SCAN+rVV10 relaxation (8 atoms, 36 k-points, 4 steps): 9 s on 4 vCPUs (AMD EPYC).", "r²SCAN+rVV10 single point with band energies, 4 runs (8 atoms, 36 k-points): from 7 s (bands at 5 k-points) to 11 s (bands at 40 k-points) on 4 vCPUs (AMD EPYC), summing to 33 s.", "Together these used 5.0 vCPU-minutes."]}}